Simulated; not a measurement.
{"material": "perovskite NaTaO₃, as a (001) film at +2% biaxial strain", "wanted": "its permittivity, soft modes and gap, as a capacitor's dielectric", "series": ["perovskite ATaO₃, as a (001) film at +2% biaxial strain: A changes", "perovskite NaTaO₃, as a (001) film under biaxial strain: the strain changes", "perovskite NaTaO₃, as a (hkl) film at +2% biaxial strain: the film's plane changes"], "method": "Plane-wave PAW DFT in VASP 6.6.1 (a patched build, r10), at 0 K and without spin, in a neutral periodic cell, Na₄Ta₄O₁₂. It has a cutoff of 600 eV, mostly the GW potentials, a correction for Pulay stress, and 16 k-points, moved a quarter of a step off Γ. The learned potential PET-MAD searched for distortions from 34 shaken starts, in 2 orientations, and PBEsol relaxed its lowest 3 minima and went on from the lowest. Each functional relaxed the atoms and the lattice itself, and went on downhill wherever a vibration at Γ was unstable, alone or with a strain, whose stiffness was taken from the learned potential. So only distortions with this cell's period were tried. The film is a bulk cell with no surfaces, which can stretch and shear out of its plane. Its strain is counted from the stress-free cell's lattice in the same functional, made cubic at its own volume, and is positive in tension. Force constants are by central differences: along all 57 directions in PBEsol, and along the soft and polar ones (27 in r²SCAN+rVV10 and 23 in the LDA) in the others, with PBEsol's between the rest. Optical permittivities and Born charges are by perturbation theory, which VASP doesn't have for meta-GGAs. So each permittivity that is labelled r²SCAN+rVV10 has that functional's structure and forces, but PBEsol's optical part and Born charges on that structure. For fields of 1 MV/cm, the atoms are relaxed at fixed strain under the field's forces on their zero-field Born charges, with the symmetry that the field leaves. Gaps are on a finer mesh through Γ. A hybrid's is for the r²SCAN+rVV10 structure, as PBEsol's gap there plus the hybrid's change from it on a coarse mesh. The dielectric-dependent hybrid is PBE0 with its share of exact exchange set to 1 over PBEsol's mean optical permittivity there. In r²SCAN+rVV10 the force on an atom of Na has a numerical ripple as it crosses the real-space grid. That was measured by sliding the whole crystal rigidly, at one k-point, and taken off the force constants, though some of it remains in the structure and in the values in a field. ", "definitions": "Permittivities are relative and at fixed strain, for one domain with classical ions at 0 K, and have no part from moving walls, hopping defects or carriers. a, b and c are the conventional axes of the ideal perovskite structure, as this cell deforms them. Where it shears them, values along a, b and c are along the three perpendicular directions that lie nearest to them. A mean is a third of the trace. A numerical range is for every force constant being 0.1 eV/Å² stiffer or softer, and a permittivity is given as over a value where a direction that carries a dipole is too flat to resolve. The permittivity between two fields is the change in electric displacement over the change in field, each applied to the relaxed cell. An axis's soft mode is the lowest transverse vibration that gives at least a tenth of the ions' permittivity along it, or else the one that gives most. Where several give about a tenth, a slight change in the forces can change which that is. Even with no strain, a film's plane can split equal vibrations, and so their share. A negative frequency is an imaginary one. A polar distortion is one that allows a polarisation which the ions on their ideal sites wouldn't, and may be only a dopant's off-centring. Shifts are from the nearest ideal sites, less the anions' mean shift. Their polarisation has no part from the electrons, and includes that of the atoms that move around a dopant or vacancy, which isn't ferroelectricity. Space groups hold within 0.012 Å, and coordinations are Hoppe's effective ones. A cell's framework is the bonds of the cations on Ta's sites, up to 1.3 times each one's mean length. The cell counts as its phase while it keeps most of the ideal framework's bonds, gains few others, and keeps roughly its shape, so it may be tilted, distorted, or rebuilt around a dopant.", "known_errors": ["Against measurements, where the first method is judged by marks that were set beforehand. In these checks alone, a cell with any polar distortion counts as having a 1/ε of 0, since none of the measured crystals is ferroelectric.", "1/ε of titanates and KTaO₃ at room temperature, in r²SCAN+rVV10, PBEsol and the LDA: 5 values are off by a mean 46%, 61% and 32%, or with signs −43%, −61% and −12% (mark 20%). That misses. Scored again afterwards, with each polar cell's own permittivity: 5 values are off by a mean 36%, 42% and 32%, or with signs −33%, −41% and −12%.", "1/ε of rutile, titanates and BaZrO₃ under 50 K, in r²SCAN+rVV10, PBEsol and the LDA: 6 values are off by a mean 32%, 49% and 31%, or with signs −27%, −49% and −2.7% (mark 20%). That misses.", "1/ε between undoped oxides or their axes, in r²SCAN+rVV10, PBEsol and the LDA: 20 changes are off by 23%, 24% and 26% of their mean size (mark 50%); the sign is right in 20, 20 and 20 of 20 (mark 80%). That passes. Scored again afterwards, with each polar cell's own permittivity: 20 changes are off by 24%, 26% and 26% of their mean size; the sign is right in 20, 19 and 20 of 20.", "Whether a crystal, alloy or strained film is ferroelectric when cold, in r²SCAN+rVV10, PBEsol and the LDA: it's right in 17, 15 and 17 of 19 (mark 80%). That passes.", "Anatase's soft mode under strain, with no measurement on strained rutile, in r²SCAN+rVV10, PBEsol and the LDA: 3 changes are off by 113%, 121% and 62% of their mean size (mark 50%); the sign is right in 3, 3 and 3 of 3 (mark 100%). That misses.", "SrTiO₃'s permittivity between ±1 MV/cm at room temperature, from a fit that is probably extrapolated, and which of two directions in rutile a field lowers more, in r²SCAN+rVV10, PBEsol and the LDA: 1 value is off by 39%, 54% and 17%, or with signs 39%, 54% and 17% (mark 30%); the sign is right in 1, 1 and 1 of 1 (mark 100%). That misses.", "Undoped oxides' soft modes at room temperature, in r²SCAN+rVV10, PBEsol and the LDA: 11 values are off by a mean 17%, 27% and 15%, or with signs −14%, −27% and −9% (mark 15%). That misses.", "Lattice constants from rutile to RuO₂, IrO₂ and SnO₂, in r²SCAN+rVV10, PBEsol and the LDA: 6 changes are off by 10%, 17% and 16% of their mean size (mark 20%); the sign is right in 6, 6 and 6 of 6 (mark 100%). That passes.", "Undoped oxides' lattice constants at room temperature, in r²SCAN+rVV10, PBEsol and the LDA: 12 values are off by a mean 0.2%, 0.3% and 1.2%, or with signs −0.2%, −0.3% and −1.2% (mark 0.5%). That passes.", "Undoped oxides' optical permittivity, which for the first method is PBEsol's on its structure, in r²SCAN+rVV10, PBEsol and the LDA: 7 values are off by a mean 15%, 16% and 15%, or with signs 15%, 16% and 15% (mark 10%). That misses.", "Undoped oxides' gaps, mostly optical ones, in HSE06, the dielectric-dependent hybrid, r²SCAN+rVV10, PBEsol and the LDA: 18 values are off by a mean 8%, 6%, 29%, 42% and 40%, or with signs −2.6%, 3.0%, −29%, −42% and −40% (mark 10%); 11 changes are off by 38%, 20%, 38%, 48% and 43% of their mean size (mark 50%); the sign is right in 10, 11, 10, 9 and 10 of 11 (mark 80%). That passes.", "A ferroelectric cell's permittivity is that of one frozen domain. So a dopant or strain that makes it more polar can lower it here, and yet raise it at room temperature, by bringing the Curie point nearer. No such permittivity has a check against measurements.", "A finer k-mesh moved a soft mode's force constant by up to 0.1 eV/Å² in rutile, anatase and SrTiO₃, which is about 3% of a permittivity of 100, and 30% of one of 1,000. Equivalent axes can differ by as much. Four cases were repeated whole on finer meshes, which moved their gaps by under 1%.", "In the first 63 repeats in Quantum ESPRESSO, with other potentials, PBEsol's 1/ε differed by a median 3%. Soft crystals differed more: KTaO₃'s permittivity was about 330 here and 2,500 there, and BaO's 109 and 75.", "The learned potential slightly favours polar forms. Of the first 135 cells that were searched again from another seed, two ended lower, by 1 and 4 meV per formula unit. "], "doubts": ["Some of these results are doubtful; see the notes after them."], "static_permittivity_normal_to_the_film": {"LDA": "over 73"}, "optical_permittivity_along_a_b_c": {"PBEsol": [5.08, 5.21, 5.19], "LDA": [5.26, 5.33, 5.26]}, "normal to the film": {"static_permittivity's_numerical_range": {"PBEsol": [77.5, "no upper bound"], "LDA": [72.8, "no upper bound"]}}, "its_share_of_the_ions'_permittivity": {"PBEsol": [0.59, 0.79, 0.37], "LDA": [0.87, 0.86, 0.17]}, "the_cell's_lowest_and_highest_optical_vibration_per_cm": {"PBEsol": [33, 923]}, "gap_eV": {"PBEsol": 2.5, "LDA": 2.42, "HSE06": 4.01, "dielectric-dependent hybrid": 4.27}, "dielectric-dependent_hybrid's_share_of_exact_exchange": 0.192, "space_group": {"r²SCAN+rVV10": "Pm, with a polar distortion", "PBEsol": "Cm, with a polar distortion", "LDA": "Amm2, with a polar distortion"}, "a_b_c_A": {"PBEsol": [3.968, 3.968, 3.864], "LDA": [3.923, 3.923, 3.818]}, "angles_deg": {"PBEsol": [90.0, 90.0, 90.0], "LDA": [90.0, 90.0, 90.0]}, "volume_per_formula_unit_A3": {"PBEsol": 60.85, "LDA": 58.78}, "as_a_film": {"normal_along_a_b_c": [0.0, 0.0, 1.0], "energy_over_the_stress-free_cell_meV_per_formula_unit": {"PBEsol": 41.0, "LDA": 44.6}}, "notes_on_the_results": {"doubts": ["In PBEsol and the LDA a vibration that carries a dipole is so soft that the static permittivity normal to the film is uncertain by more than 20%.", "In r²SCAN+rVV10, PBEsol and the LDA the cell is polar, so its permittivity may be a frozen ferroelectric's, and far from that at room temperature.", "In the LDA a vibration is so flat that the space group, and the directions of any tilts or polarisation, aren't settled."]}, "run_times": ["a search with the learned potential PET-MAD, 2 runs (20 atoms): 84 to 101 s each on 16 vCPUs (AMD EPYC, Intel Xeon).", "PBEsol relaxation in VASP, 7 runs (20 atoms): 74 to 292 s each on 16 vCPUs (AMD EPYC, Intel Xeon).", "PBEsol forces on displaced atoms in VASP, 6 runs (20 atoms): 404 to 1,132 s each on 16 vCPUs (AMD EPYC, Intel Xeon).", "r²SCAN+rVV10 relaxation in VASP, 5 runs (20 atoms): 370 to 1,876 s each on 16 vCPUs (AMD EPYC).", "PBEsol permittivity and Born charges by perturbation theory in VASP, 3 runs (20 atoms): 420 to 562 s each on 16 vCPUs (AMD EPYC, Intel Xeon).", "r²SCAN+rVV10 forces on displaced atoms in VASP, 18 runs (20 atoms): 346 to 849 s each on 16 vCPUs (AMD EPYC, Intel Xeon).", "r²SCAN+rVV10 forces on a crystal that slides across the grid in VASP, 12 runs (20 atoms): 195 to 905 s each on 16 vCPUs (AMD EPYC, Intel Xeon).", "r²SCAN+rVV10 relaxation under constant forces in VASP, 4 runs (20 atoms): 469 to 1,217 s each on 16 vCPUs (AMD EPYC).", "r²SCAN+rVV10 levels on a fine mesh in VASP (20 atoms): 235 s on 16 vCPUs (Intel Xeon).", "PBEsol relaxation under constant forces in VASP (20 atoms): 261 s on 16 vCPUs (AMD EPYC).", "PBEsol levels on a fine mesh in VASP, 3 runs (20 atoms): 158 to 168 s each on 16 vCPUs (AMD EPYC).", "LDA relaxation in VASP, 2 runs (20 atoms): 160 to 249 s each on 16 vCPUs (AMD EPYC).", "LDA forces on displaced atoms in VASP, 3 runs (20 atoms): 83 to 548 s each on 16 vCPUs (AMD EPYC, Intel Xeon).", "LDA permittivity and Born charges by perturbation theory in VASP (20 atoms): 331 s on 16 vCPUs (AMD EPYC).", "LDA relaxation under constant forces in VASP (20 atoms): 274 s on 16 vCPUs (Intel Xeon).", "LDA levels on a fine mesh in VASP (20 atoms): 209 s on 16 vCPUs (AMD EPYC).", "HSE06 single point in VASP, 2 runs (20 atoms): 523 to 524 s each on 32 vCPUs (AMD EPYC, Intel Xeon).", "dielectric-dependent hybrid single point in VASP (20 atoms): 306 s on 32 vCPUs (Intel Xeon)."]}